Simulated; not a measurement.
{"formula": "K2Ag4S3", "space_group": "C2/m", "property": "point defect", "of": {"defect": "interstitial S"}, "method": {"name": "HSE06 supercell at one k-point, with the atoms held where r²SCAN left them after a search in PBEsol, and corrected for its size", "program": "VASP 6.6.1, with our DFT code for the band gap and the permittivities, and pydefect 0.10.1 for the correction"}, "notes": ["Charges from 0 to −2 were calculated, in a supercell of 54 atoms whose images lie 10.9 Å apart. There, at one mean-value k-point, away from Γ, VASP relaxed eight defect structures with PBEsol, and then, with r²SCAN, the best at each charge that the defect held. A relaxation stops, often at its first step in the second functional, once it is predicted to gain under 4 meV more in the first or 8 meV in the second, and that gain is counted. One that runs out of steps may have up to 50 meV left. The size correction (after Kumagai and Oba) uses a static permittivity of 8 to 22 by axis, from our DFT code's perturbation theory with r²SCAN. That functional gives this crystal a direct gap of only 0.38 eV, so the permittivity is a rough one, from a coarse k-mesh that avoids the points of high symmetry.", "VASP then ran HSE06 on one of the defect's structures and on the perfect cell, with the atoms held. Those are the states that were stable in r²SCAN or might become so, and the hybrid hasn't tested any other charge. The valence-band top is the perfect cell's highest level, moved by r²SCAN's step from its k-point to the true top, and the gap of 0.9 eV is HSE06's by our DFT code.", "Only its likeliest places were calculated, so a lower one may have been missed. Only the nearest neighbours are listed, so longer bonds may be left out.", "The remaining notes are on the crystal's structure and ground state.", "r²SCAN puts Cu's and Ag's filled d levels too high, so such a compound's gap is typically 0.6 to 1.1 eV too narrow, and can close."], "structure": {"cell": {"a": 17.573, "b": 4.265, "c": 11.586, "beta": 108.25}, "sites": [["K", "4i", 0.1679, 0, 0.3404], ["K", "4i", 0.3134, 0, 0.1587], ["Ag", "4i", 0.092, 0, 0.0111], ["Ag", "4i", 0.0888, 0, 0.5848], ["Ag", "4i", 0.4777, 0, 0.8677], ["Ag", "4i", 0.4868, 0, 0.6223], ["S", "4i", 0.0332, 0, 0.7753], ["S", "4i", 0.3378, 0, 0.886], ["S", "4i", 0.354, 0, 0.4595]], "relaxed_in": "r²SCAN", "starting_structure": "a measured one from the Crystallography Open Database"}, "values": {"host_band_gap_eV": 0.88, "stable_charges": [0], "further_charges_may_be_stable": true, "transition_levels": []}, "ground_state": {"method": "r²SCAN", "program": "our DFT code", "energy_above_hull_meV_per_atom": 0, "magnetic_order": "none"}, "notes_on_the_results": {"notes": ["The defect is neutral at every Fermi level, with no level found in the gap. No positive state was found to be stable in the gap. No negative state was found to be stable in the gap.", "Counting from the valence-band top, the study from r²SCAN's energies, in the same gap, has no level in the gap.", "At a charge of 0, it has 1 S at 2.09 Å.", "No run was made at a positive charge, since the search stops where PBEsol shows no level of the defect's own for more holes, so such a state isn't ruled out."], "on_the_method": {"known_error": "This sort of defect wasn't checked systematically, but donors' levels deeper than 0.1 eV were 0.3 eV from measured ones on average, and anion vacancies' 0.5 eV."}}, "run_times": {"this_property": ["Our DFT code, r²SCAN single point (18 atoms, 36 k-points): 22 s on 4 vCPUs (Intel Xeon).", "Our DFT code, HSE06 single point, 2 runs (18 atoms, 60 k-points): 3.1 to 3.4 min each on 32 vCPUs (Intel Xeon).", "Our DFT code, r²SCAN single point with band energies (18 atoms, 60 k-points, bands at 4 k-points): 51 s on 4 vCPUs (Intel Xeon).", "Our DFT code, r²SCAN DFPT permittivity and Born charges with their ground state (18 atoms, 25 k-points): 9.2 min on 16 vCPUs (Intel Xeon).", "Our DFT code, r²SCAN DFPT Γ-point phonons with their ground state (18 atoms, 25 k-points): 14 min on 16 vCPUs (AMD EPYC).", "pydefect, finite-size charge corrections, 3 runs: 2 to 3 s each on 4 vCPUs (Intel Xeon), summing to 7 s.", "Its runs, timed or not, include those on the perfect crystal, and the semilocal search for the defect's structures."]}}